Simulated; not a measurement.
{"formula": "Y5CN4", "space_group": "R-3m", "property": "phonon-limited electrical resistivity", "method": {"name": "An attempt at harmonic phonons and their coupling to the electrons by linear response in r²SCAN, without spin–orbit coupling, and then at the Boltzmann equation, whose result our own script scales to the converged plasma energy", "program": "dft", "known_error": "In our tests it gave 0.35 to 1.6 times the measured resistivities of 37 compounds, and typically 0.85 times."}, "notes": ["The remaining notes are on the crystal's structure and ground state.", "r²SCAN can give a metal moments that are too large, or that the real one lacks, and can choose the wrong order."], "caution": "Some of these results are doubtful; see the notes after them.", "values": {"resistivity_300K_microohm_cm": null}, "structure": {"cell": {"a": 3.475, "c": 43.175}, "sites": [["Y", "3a", 0, 0, 0], ["Y", "6c", 0, 0, 0.2026], ["Y", "6c", 0, 0, 0.3987], ["C", "3b", 0, 0, 0.5], ["N", "6c", 0, 0, 0.0979], ["N", "6c", 0, 0, 0.3007]], "relaxed_in": "r²SCAN", "starting_structure": "a calculated one from the Alexandria database"}, "ground_state": {"method": "r²SCAN", "program": "dft", "energy_above_hull_meV_per_atom": 93, "magnetic_order": "antiferromagnetic", "kind_of_order_is_decided_in_this_method": false}, "notes_on_the_results": {"notes": ["No value is given. The ground state has moments, which a run in PBEsol didn't keep, and this calculation is of the crystal without them.", "The run's numbers follow all the same. They may be far off.", "The DFT code relaxed the crystal again in r²SCAN, where its volume is 0.1% smaller. Linear response gave its harmonic phonons and their coupling to the electrons, on a mesh that stands for a supercell 14 Å wide. The electrons' smearing of 0.4 eV, with which the phonons were calculated, can hide a weak charge-density wave. For the sums over the Fermi surface, the phonons and their coupling were interpolated onto a much denser mesh.", "By the Boltzmann equation, phonons give a perfect crystal 87.9 μΩ cm at 300 K, as the inverse of its mean conductivity. It is 61.7 in the plane of a and b, and 579 along c.", "Carriers, in r²SCAN: a plasma energy of 2.47 eV, 0.19 states per eV per atom at the Fermi level, and a root mean square speed of 0.43 × 10⁶ m/s. The plasma energy is a root mean square over directions. It is 2.99 in the plane of a and b, and 0.559 along c.", "Scattering: λ = 0.42, and λ_tr = 0.55 with each collision counted by how much it turns the current. Half of λ_tr comes from phonons under 33.6 meV. The lifetime, by Drude's formula, is 9.16 fs.", "In μΩ cm, the resistivity is 1207 λ_tr over the square of the plasma energy in eV, times 0.87 for how fully 300 K excites the phonons, and times 0.93 for the rest: the current favours the states that scatter least, and the bands change within kT of the Fermi level. With only the temperature and the phonons' excitation changed, as in Ziman's formula, it rises by 0.425% per K at 300 K, and falls to 6.53 μΩ cm at 77 K, where that formula errs high. Half of the resistivity at 77 K comes from phonons under 20.0 meV.", "The mean free path, weighted by the current, is 6.08 nm. A square wire 8 nm wide along a, the best of three directions at right angles, would have 79.6 μΩ cm, if its walls scatter every electron diffusely. Wires in other directions may differ: in our two tests on cubic metals, they gave up to 7% more in NiAl, and about twice as much in ReO₃.", "By Drude's formula, the resistivity is scaled from the plasma energy on the Fermi surface's mesh to the converged one. The mean free path isn't scaled, and its change with the mesh isn't given. With an eighth of the points on the mesh for the Fermi surface, the resistivity comes out 4% higher, and changes by up to 4% along single directions, and the wire's differs by 4%. The full mesh's density of states is within 3% of the converged one. The phonons' own mesh wasn't refined. At q = (0, 0, 1.5) and q = (0.5, 0, 0.5) in the reciprocal axes of the cell that is given, where a distortion would double the primitive cell, the phonons are merely interpolated, so an instability there could be missed.", "The remaining notes are on the crystal's structure and ground state.", "The magnetic order is undecided, since the lowest states are too close to rank with confidence."]}, "run_times": {"this_property": ["r²SCAN single point, 2 runs (10 atoms): 5 s (100 k-points) and 8 s (675 k-points) on 4 vCPUs.", "r²SCAN relaxation (10 atoms, 242 k-points, 5 steps): 6 s on 16 vCPUs (Intel Xeon).", "r²SCAN DFPT electron–phonon coupling with its ground state, Boltzmann resistivity and Eliashberg equations (10 atoms, 128 k-points, 16-point q-mesh, 3,456-point fine k- and q-mesh): 26 min on 60 vCPUs (Intel Xeon).", "Together these used 26 vCPU-hours."]}}